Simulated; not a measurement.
{"formula": "Ba2YNbO6", "space_group": "I4/m", "property": "Seebeck coefficient against doping and temperature", "of": {"carriers": "electrons"}, "method": {"name": "Boltzmann equation at a constant relaxation time, on HSE06's bands with spin–orbit coupling, as our own script fitted them to its levels and r²SCAN's", "program": "The DFT code and BoltzTraP2 26.3.1", "known_error": "In our only tests with gaps over 1 eV in r²SCAN, on three oxides and TiCoSb, whose gaps reach 2.2 eV, it fell short of all 14 measured coefficients, typically by a third."}, "notes": ["BoltzTraP2 interpolated the bands from 479 k-points that symmetry leaves distinct, and misses further points near the edges by about 1 meV.", "Each mass is that of one parabolic band with as many electrons and the same conductivity or Seebeck coefficient.", "The values without an axis are for grains of all orientations side by side.", "While one sign of carrier conducts, the coefficient depends on how the relaxation time changes with energy, and not on its length. The second set of values has scattering in proportion to the density of states, which in doped crystals missed measurements by more, nearly always falling short, and sometimes had the wrong sign.", "Doping only moves the Fermi level in the static crystal's bands, which is crude at 10²¹ per cm³. Phonon drag and polarons are left out, and whether the crystal can be so doped or so heated isn't calculated.", "The remaining notes are on the crystal's structure and ground state.", "In a wide-gap oxide of Ti, V, Nb, Ta, Mo or W, the gap in r²SCAN is typically 0 to 15% below the measured edge of absorption, by our tests."], "caution": "Some of these results are doubtful; see the notes after them.", "structure": {"cell": {"a": 5.964, "c": 8.486}, "sites": [["Ba", "4d", 0, 0.5, 0.25], ["Y", "2a", 0, 0, 0], ["Nb", "2b", 0, 0, 0.5], ["O", "4e", 0, 0, 0.2643], ["O", "8h", 0.2375, 0.2917, 0]], "relaxed_in": "r²SCAN", "starting_structure": "a guess, made by putting other elements into another crystal's structure, and relaxing or resizing it with learned potentials"}, "values": {"net_doping_per_cm3": [1e+18, 1e+19, 1e+20, 1e+21], "seebeck_coefficient_microvolt_per_K": {"300 K": [-658, -460, -264, -90], "600 K": [-731, -533, -335, -144], "900 K": [-770, -571, -373, -178]}, "seebeck_coefficient_with_scattering_by_density_of_states_microvolt_per_K": {"300 K": [-605, -408, -224, -76], "600 K": [-702, -504, -308, -128], "900 K": [-747, -549, -351, -161]}, "seebeck_coefficient_by_axis_microvolt_per_K": {"a": {"300 K": [-669, -471, -275, -99], "600 K": [-742, -544, -346, -152], "900 K": [-779, -580, -382, -185]}, "c": {"300 K": [-647, -449, -252, -77], "600 K": [-717, -518, -321, -132], "900 K": [-757, -558, -360, -167]}}, "conductivity_over_relaxation_time_1e18_per_ohm_m_s": {"300 K": [0.035, 0.35, 3.5, 34], "600 K": [0.034, 0.34, 3.4, 33], "900 K": [0.033, 0.33, 3.3, 32]}, "conductivity_over_relaxation_time_by_axis_1e18_per_ohm_m_s": {"a": {"300 K": [0.027, 0.27, 2.7, 30], "600 K": [0.029, 0.29, 2.9, 30], "900 K": [0.029, 0.29, 2.9, 29]}, "c": {"300 K": [0.052, 0.52, 5.1, 43], "600 K": [0.045, 0.45, 4.4, 40], "900 K": [0.04, 0.4, 4.0, 37]}}, "fermi_level_above_the_conduction_band_bottom_eV": {"300 K": [-0.12, -0.06, 0.0, 0.1], "600 K": [-0.31, -0.19, -0.07, 0.09], "900 K": [-0.51, -0.33, -0.15, 0.06]}, "conductivity_mass_in_electron_masses": {"300 K": [0.8, 0.8, 0.8, 0.82], "600 K": [0.83, 0.83, 0.83, 0.85], "900 K": [0.86, 0.86, 0.86, 0.89]}, "seebeck_mass_in_electron_masses": {"300 K": [3.6, 3.6, 3.5, 3.2], "600 K": [3.2, 3.1, 3.1, 2.9], "900 K": [2.8, 2.8, 2.8, 2.6]}, "highest_power_factor_over_relaxation_time_1e10_W_per_m_K2_s": {"300 K": 33, "600 K": 70, "900 K": 100}, "doping_at_that_power_factor_per_cm3": {"300 K": 4e+20, "600 K": 8e+20, "900 K": 1e+21}, "seebeck_coefficient_at_that_power_factor_microvolt_per_K": {"300 K": -150, "600 K": -165, "900 K": -178}, "gap_of_these_bands_eV": 4.58}, "ground_state": {"method": "r²SCAN", "program": "dft", "energy_above_hull_meV_per_atom": 0, "magnetic_order": "none"}, "notes_on_the_results": {"notes": ["The bands are r²SCAN's, corrected by a fit to HSE06's own levels at 54 k-points. Near the edges the fit misses a point that is left out of it by about 2 meV, on average.", "The bands have a gap of 4.58 eV, against a gap of 3.60 eV in r²SCAN with spin–orbit coupling.", "Within 0.3 eV of their bottom, the conduction bands have minima at Γ (one valley), at Γ (one valley, 0.03 eV higher) and at Γ (one valley, 0.10 eV higher).", "The highest power factor is sought among the dopings of 10¹⁷ to 10²¹ per cm³ that give the coefficient the carriers' own sign, and leave the Fermi level within 0.5 eV of the gap. At 900 K it is still rising at one of those limits."]}, "run_times": {"this_property": ["r²SCAN+SOC single point with band energies, 5 runs (10 atoms, 4×4×4 k-mesh): from 12 s (bands at 39 k-points) to 23 s (bands at 130 k-points) on 16 vCPUs (AMD EPYC), summing to 92 s.", "r²SCAN+SOC single point with band energies, 3 runs (10 atoms, 4×4×4 k-mesh): from 22 s (bands at 4 k-points) to 24 s (bands at 6 k-points) on 4 vCPUs (Intel Xeon), summing to 68 s.", "Gaussian-process model of a hybrid's correction to the bands, 3 runs: 4 to 5 s each on 4 vCPUs (Intel Xeon), summing to 13 s.", "HSE06+SOC single point with band energies, 2 runs (10 atoms, 3×3×3 k-mesh, light settings): 48 s (bands at 28 k-points) and 91 s (bands at 20 k-points) on 16 vCPUs.", "BoltzTraP2, band interpolation and Boltzmann transport (10 atoms, 12 bands, 479 irreducible k-points): 7 s on 4 vCPUs (AMD EPYC).", "BoltzTraP2, band interpolation and search for valleys (10 atoms, 12 bands, 479 irreducible k-points): 4 s on 4 vCPUs (AMD EPYC).", "Together these used 68 vCPU-minutes."]}}